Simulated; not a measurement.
{"property": "adsorption energy", "adsorbate": "SiH(NMe2)3", "adsorbate_name": "tris(dimethylamino)silane", "adsorbate_formula": "C6H19N3Si", "surface": "bare Ru(0001)", "series": ["Adsorption of the dimethylaminosilanes on bare Ru(0001), changing the number of amino groups", "Adsorption of SiH(NMe2)3 on the close-packed faces of bare metals, changing the metal", "Adsorption of SiH(NMe2)3 on the metals, nitrides and oxides that meet in selective deposition, changing the surface", "Adsorption of SiH(NMe2)3 on Ru(0001), changing how the surface is ended"], "definition": "The energy of the slab with one adsorbate, less those of the relaxed clean slab and the free adsorbate, so that a negative one means binding. It has no zero-point, thermal or spin–orbit term.", "method": "Plane-wave PAW DFT, with a dipole correction and Gaussian smearing of 0.2 eV, extrapolated to none. r²SCAN+rVV10 relaxed the slabs at a cutoff of 570 eV with a shifted 2×2 mesh, and their energies are single points with a shifted 3×3 mesh. rev-vdW-DF2 and vdW-DF2 each relaxed the lowest structure and its references again, with no search of its own (so a looser form may be lower in it) and with the slab scaled to its own lattice, at 510 eV (570 for vdW-DF2). The free adsorbate is in a box, at Γ with 0.01 eV of smearing, relaxed from a conformer that the learned potential OrbMol chose. The DFT code's cutoffs are the middle of a smooth edge, and its single points have its search for lower electronic states. The slab's runs have no spin.", "slab": "The slab was cut from the bulk crystal, with 4 atomic layers. The lowest 2 are held at the bulk's places. Its cell has 64 Ru, and one adsorbate on one side, which is 0.99 per nm².", "search": "The learned potential PET-MAD with D3 and another learned potential proposed poses from 240 starts and 48 further moves. DFT took a few steps in 13 trials, and went on to relax 7. The search was for the whole molecule, and didn't look for its reactions, whose products may lie much lower. Starts were put in contact, so a barrier may lie between the gas and a structure here.", "known_errors": "Against 16 measured energies of NH₃ and small organic molecules on Cu, Ag, Au and Pt, r²SCAN+rVV10 failed our check. It missed them by 0.22 eV on average (31% of their mean), always binding too strongly, and changes between like cases by 0.22 eV (42%). The other methods' errors in the energies were 11% in rev-vdW-DF2, 34% in vdW-DF2 and 55% in RPBE (4 cases). None of those adsorbates had Si. Against the RPA on its own structures, on Cu, Ru, Mo and TiN, r²SCAN+rVV10 bound molecules more strongly by 0.42 eV on average (44%, in 38 cases), and atoms and radicals by 0.45 eV (12%, in 17). rev-vdW-DF2 did so by 21% and 13%. In 70 random cases, two searches that were at least as thorough as this one differed by over 0.05 eV in five (by up to 1.2 eV, or about 50%), and in a sixth only one of them found a minimum with the molecule whole. So a lower structure is missed in a few per cent or more. In 25 cases, 1.3 to 2 times the area moved the energy by 0.02 eV on average (1%), and 0.19 at most. On ten metallic faces two more held layers moved CO's and O's energies by 0.06 eV on average (2%), and by 0.13 at most.", "adsorption_energy_eV": {"r²SCAN+rVV10": -2.13, "rev-vdW-DF2": -1.7, "vdW-DF2": -0.54}, "agreement": "The 3 functionals agree on the sign. They span 1.59 eV, or 75% of r²SCAN+rVV10's value.", "lower_product_from_another_start": {"about": "So in r²SCAN+rVV10 the whole adsorbate is at best metastable. The barrier to this wasn't calculated and may be high, and other products may lie lower.", "binding": "It is split into C6H18N3Si (bonded to the surface's Ru) and H (bonded to the surface's Ru). Within the adsorbate 1 Si–H bond opened.", "energy_from_the_same_zero_eV": {"r²SCAN+rVV10": -3.79, "rev-vdW-DF2": -3.32, "vdW-DF2": -1.74}}, "log10_of_the_desorption_rate_per_s": {"about": "Only an estimate, which takes the binding energy for the barrier. Its prefactor of 1e16 per second is assumed, and could be off by two or three powers of ten. Each 0.1 eV of error in the energy is about another, and r²SCAN+rVV10 mostly binds too strongly, so the true rate is probably higher, and may lie outside the range. A reaction may come first.", "150 °C": {"r²SCAN+rVV10": -9, "range_over_the_functionals": [-9, 10]}, "300 °C": {"r²SCAN+rVV10": -3, "range_over_the_functionals": [-3, 11]}}, "in_r²SCAN+rVV10": {"geometry": {"about": "A bond here is a distance within 0.4 Å of the sum of two covalent radii, or 0.3 Å with H.", "binding": "3 of its N are each bonded to 1 Ru of the surface.", "bonds_to_the_surface": {"adsorbate N (which had bonds to 2 C and 1 Si) to surface Ru": {"ang": [2.23, 2.23, 2.23], "bond_index_ICOBI": [0.32, 0.32, 0.32]}}, "height_of_its_lowest_N_over_the_outermost_Ru_ang": 2.32, "its_most_changed_bonds_free_and_adsorbed_ang": {"Si–N": [[1.713, 1.803], [1.716, 1.804], [1.718, 1.804]], "C–N": [[1.445, 1.486], [1.446, 1.486], [1.449, 1.486], [1.446, 1.48]], "Si–H": [[1.49, 1.521]]}, "largest_move_in_the_slab_but_for_H_ang": {"Ru": 0.12}, "shortest_distance_to_its_periodic_images_ang": 3.75}, "parts_of_the_energy_eV": {"straining_the_slab": 0.31, "straining_the_adsorbate": 2.03, "between_its_periodic_images_without_the_slab": -0.02, "joining_the_two_in_those_shapes": -4.45}, "rVV10's_term_within_the_whole_eV": -1.27, "bader_charges_e": {"net_on_the_adsorbate's_atoms": 0.0, "at_its_closest_bonds_before_and_after": {"adsorbate N (which had bonds to 2 C and 1 Si)": [-1.54, -1.44], "surface Ru": [-0.06, 0.06]}}, "dipole_of_the_free_adsorbate_debye": 0.69, "work_function_clean_and_covered_eV": [5.15, 3.15], "d_band_centre_of_the_clean_site_from_the_fermi_level_eV": {"Ru": -1.59}, "other_relaxed_structures": [{"binding": "3 of its N are each bonded to 1 Ru of the surface.", "closest_bonds": ["adsorbate N (which had bonds to 2 C and 1 Si) to surface Ru, 2.24 Å", "adsorbate N (which had bonds to 2 C and 1 Si) to surface Ru, 2.24 Å"], "energy_from_the_same_zero_eV": -2.07}], "structure": {"about": "In Å, from the slab's nearest atom, with z along the outward normal.", "cell_ang": [[10.788, 0.0, 0.0], [-5.394, 9.343, 0.0], [0.0, 0.0, 27.0]], "adsorbate": ["Si -1.39 -0.81 2.49", "H -1.39 -0.81 4.01", "C -0.09 1.59 2.71", "N 0.08 0.20 2.22", "C 1.31 -0.27 2.90", "H -0.32 1.60 3.78", "H -0.87 2.12 2.15", "H 0.84 2.13 2.53", "H 1.70 -1.19 2.47", "H 1.14 -0.39 3.98", "H 2.08 0.49 2.74", "C -3.22 1.26 2.90", "N -3.00 -0.04 2.22", "C -4.12 -0.88 2.71", "H -3.02 1.17 3.98", "H -4.26 1.55 2.74", "H -2.61 2.05 2.46", "H -5.06 -0.35 2.53", "H -4.02 -1.09 3.78", "H -4.19 -1.82 2.15", "C 0.04 -3.14 2.71", "N -1.25 -2.59 2.22", "C -2.27 -3.43 2.90", "H 0.88 -2.74 2.15", "H 0.04 -4.22 2.53", "H 0.17 -2.94 3.78", "H -2.29 -3.21 3.98", "H -3.26 -3.30 2.47", "H -2.00 -4.47 2.74"], "nearest_atoms_of_the_slab": ["Ru 0.00 0.00 0.00", "Ru -1.38 -2.42 0.00", "Ru -2.79 -0.02 0.00", "Ru -4.12 -2.40 -0.13", "Ru -1.40 2.34 -0.13", "Ru 1.35 -2.38 -0.13", "Ru -5.47 -0.03 -0.13", "Ru 1.33 2.33 -0.13", "Ru -0.03 -4.74 -0.13", "Ru -4.10 2.32 -0.12", "Ru -2.75 -4.73 -0.12", "Ru 2.67 -0.04 -0.12", "Ru 2.66 -4.70 -0.12", "Ru -0.05 4.64 -0.12", "Ru -6.79 -2.38 -0.12", "Ru -6.79 2.30 -0.11"]}}, "as_the_other_functionals_relaxed_it": {"rev-vdW-DF2": {"lattice_longer_by_percent": 0.5, "bond_from_its_N_to_Ru_ang": 2.25}, "vdW-DF2": {"lattice_longer_by_percent": 3.6, "bond_from_its_N_to_Ru_ang": 2.53}}, "orbital_levels_from_the_vacuum_eV": {"about": "An empty level within 1.2 eV of the vacuum is left out.", "r²SCAN+rVV10": {"free_adsorbate": {"highest_filled": -4.91}}}, "runs_below": "They are those on the slab with its adsorbate, and any that ran out of memory. The references' had like inputs, and are left out with their warnings. The first steps were stopped after six on purpose, which the DFT code can call a failure.", "run_times": ["relaxations with a learned potential, and not DFT (93 atoms): 47 s on one shared H100.", "search for poses with the learned potential PET-MAD-S 1.6.0 and D3 (93 atoms): 1,717 s on 16 vCPUs (AMD EPYC).", "r²SCAN+rVV10 first steps from several poses in the DFT code, 4 runs (93 atoms): 385 to 1,210 s each on 8 vCPUs (AMD EPYC, Intel Xeon).", "r²SCAN+rVV10 relaxation, 7 runs (93 atoms): 85 to 1,019 s each on 8 vCPUs (AMD EPYC, Intel Xeon).", "r²SCAN+rVV10 single point, 3 runs (93 atoms): 273 to 916 s each on 8 vCPUs (AMD EPYC).", "rev-vdW-DF2 relaxation, 2 runs (93 atoms): 117 to 160 s each on 8 vCPUs (AMD EPYC).", "rev-vdW-DF2 single point, 2 runs (93 atoms): 92 to 108 s each on 8 vCPUs (AMD EPYC).", "vdW-DF2 relaxation, 2 runs (93 atoms): 540 to 694 s each on 8 vCPUs (AMD EPYC, Intel Xeon).", "vdW-DF2 single point, 2 runs (93 atoms): 97 to 131 s each on 8 vCPUs (AMD EPYC)."]}